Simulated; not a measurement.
{"subject": "A step of wet etching: the Si–O bond of Si(CH₃)₂–O in the ring Si(CH₃)₂O(SiH₂O), attacked in water by HF, with 3 further water molecules", "context": "The cluster is a free molecule that stands for one site of a low-k organosilicate, with no lattice to hold it. The etchant is met in dilute HF. Clusters and etchants are crossed systematically, so this needn't be a workable etch, and one step's rate isn't a film's etch rate.", "cluster_smiles": "C[Si:1]1(C)O[SiH2][O:2]1", "etchant_smiles": "[FH:3]", "numbered_atoms": "1 is the centre, 2 leaves it, and 3 or an atom like it attacks. Protons on N, O, S and halogens are free to move, so the names are of the starting forms.", "total_charge": 0, "method": {"search": "A learned potential (OrbMol-v2), with a correction for the solvent that we fitted to DFT, searched at random for the complexes, intermediates and saddles, with protons passing directly or by way of the other molecules. It kept only paths on which the named etchant breaks the named bond, though a water may bind the centre too, and which leave the cluster's other bonds whole. So an attack by another of the molecules, on another bond or on a capping group may be faster. Most of that search ran on a quicker network that we taught to copy the potential, which then refined the lowest. All structures are closed shells, so no path by way of radicals, or of the solid's own electrons and holes, was searched.", "structures_and_vibrations": "B3LYP-D4 in PySCF, in a C-PCM continuum of water with SMD's radii (but at least 2 Å for metals), then converged the lowest candidates, followed each saddle downhill to both its ends by relaxations in short steps, and gave the vibrations, by differences of its forces. Its basis is def2-SVP on H to F, and def2-TZVP on heavier atoms without the main groups' f functions, with diffuse functions on N, chalcogens and halogens. Every structure, vibration and energy here is from DFT or beyond. ", "energies": "Final energies are single points by PySCF, in the def2-TZVPD basis with density fitting, in SMD's continuum of water at 25 °C, with SMD18's radii for Br and I and at least 2 Å for each metal. Elements past Kr have def2's scalar-relativistic core potentials, and there is no other relativity, no spin–orbit coupling and no counterpoise correction. The second continuum is C-PCM, with 1.2 times the van der Waals radii (1.32 Å for H, and at least 2.4 Å for metals) and no surface tensions. The values in a vacuum are on the same structures. There most ions with two or more negative charges don't bind their last electrons, which only the basis holds in. CCSD(T) is a composite estimate of its basis limit in a vacuum, with ωB97M-V's solvation energy added: Hartree–Fock in quadruple zeta, MP2's correlation extrapolated from triple and quadruple zeta (both by PySCF), and Psi4's DLPNO-CCSD(T) less its local MP2 in triple zeta, with its normal cut-offs, but for a tight one on pairs and looser ones on triples. The bases are jun-cc-pV(n+d)Z for H, B to F and Al to Cl, cc-pwCVnZ for the d block, and aug-cc-pwCVnZ less its highest diffuse shell for the heavier p block, with core potentials from Cu on. The d block's outer cores and the heavier p block's d shells are correlated, and other cores are frozen. On 14 small reactions of ours, the local approximation was 0.014 eV (0.6% of their mean size) from canonical CCSD(T) on average, and at most 0.04 eV (3%), and bound every complex a little too weakly.", "charges_and_bond_orders": "Charges, Wiberg's bond orders (both in intrinsic atomic orbitals) and frontier levels are ωB97M-V's in SMD. Atoms are numbered by their lines in that point's own structure, and angles are in degrees.", "free_energies": "A free energy adds to each method's energy the zero-point and thermal terms of a rigid rotor and harmonic oscillator, with Grimme's free-rotor entropy for soft modes, at 1 mol/L. Each state is the lowest arrangement that was found for it, with no symmetry number or entropy of conformers, so values are for one bond. Changes of conformer and of hydrogen bonds, the moves of protons away from an intermediate's centre or within the reactants' and products' complexes, and a metal's uptake of water are all taken to be fast.", "barriers_and_rates": "The barrier is the largest rise in free energy along the path, from the separate reactants, their complex, or any intermediate that is reached before that rise's top. B3LYP-D4, with estimated thermal terms, judges which minima off the path are so reached. But where such a minimum seemed deep enough to raise the barrier, and its way in lay within about 30 kJ/mol of that top, ωB97M-V at 25 °C settles it for all methods. Every method's barrier is along the path that is lowest by ωB97M-V, which needn't be its own lowest. Rates are Eyring's, with no tunnelling or recrossing. The continuum is that of pure water at 25 °C at every temperature, which is a rough stand-in for a hot or concentrated bath, and its own entropy is counted in the energy. Bringing molecules together costs a gas's entropy here, so a barrier from the separate reactants probably grows too fast with temperature, by roughly 15 kJ/mol in 100 K, and these rates give no reliable activation energy."}, "known_errors": "These calculations missed their check against measurements, in every method. On 31 measured rates of molecules in water, ωB97M-V's barriers are 13 kJ/mol (17%) off on average, which is over a hundredfold in rate. It orders 49 of 53 clearly different pairs of molecules' rates rightly, but its differences are about as far off as the measured ones are large. Against 19 etch rates of Si, Ge and their compounds, each taken as one site's barrier, it's 27 kJ/mol (30%) off, and orders only 16 of 21 clear pairs rightly, so it doesn't predict selectivities. Its 22 activation energies are 30 kJ/mol (51%) too low on average. No molecule tested an oxidation, fluoride's attack on Si, or any bond of Si or Ge but Si–O, and nothing tested HfO₂, ZrO₂, a low-k film or any III–V compound but AlN. For Si–O bonds, ωB97M-V's barriers are 13 kJ/mol (19%) too high on average for four methylsiloxanes with H₃O⁺ and OH⁻, but 30 (30%) too low against six etch rates of silica. In our own tests, three new searches in place of the one, with an earlier and less thorough way of following them up, moved 102 barriers by 4 kJ/mol (6%) on average, 13 of them by over 10, and by at most 26. Converging and vibrating the structures again in a triple-zeta basis on every atom moved 21 smaller cases' barriers by 1.2 kJ/mol (1.4%) on average, and by at most 4. The forces leave out the grid's response. Adding it, on a finer grid, moved 34 structures' free energies by 0.3 kJ/mol on average (0.4% of a typical barrier), and by at most 3.", "separate_reactants": {"about": "The zero of every level is the cluster alone at 1 mol/L, and the etchant together with its waters at 1 mol/L, each in the continuum.", "cluster": {"centre": "Si2", "centre's_charge": 1.71, "centre's_neighbours": [{"atoms": "Si2–O6", "group": "O(Si), which leaves", "length_ang": 1.71, "bond_order": 0.67, "charge": -1.05, "hydrogen_bonds_accepted": 0}, {"atoms": "Si2–C1", "group": "CH₃", "length_ang": 1.841, "bond_order": 0.84, "charge": -0.92, "angle_from_the_leaving_atom": 113}, {"atoms": "Si2–C3", "group": "CH₃", "length_ang": 1.841, "bond_order": 0.84, "charge": -0.92, "angle_from_the_leaving_atom": 113}, {"atoms": "Si2–O4", "group": "O(Si)", "length_ang": 1.71, "bond_order": 0.67, "charge": -1.05, "hydrogen_bonds_accepted": 0, "angle_from_the_leaving_atom": 87}], "highest_filled_eV": -10.425, "lowest_empty_eV": 1.013}, "etchant_with_its_waters": {"molecules": "HF + 3 H₂O", "highest_filled_eV": -11.694}}, "mechanism": "associative: the centre takes a new group, and the bond breaks afterwards", "lowest_path_found": [{"point": "the reactants' complex", "molecules": "Si₂C₂H₈O₂ + HF + 3 H₂O", "free_energy_at_25_C_kJ_per_mol": {"ωB97M-V": 26.9, "PBE0-D3(BJ)": 23.0, "r²SCAN-D4": 26.4, "LC-ωPBE-D3(BJ)": 25.1, "CCSD(T)": 27.0, "ωB97M-V in C-PCM": 26.2}, "energy_without_thermal_terms_by_ωB97M-V_kJ_per_mol": -20.3, "centre": "Si2", "centre's_charge": 1.71, "centre's_neighbours": [{"atoms": "Si2–O6", "group": "O(Si), which leaves", "length_ang": 1.727, "bond_order": 0.63, "charge": -0.99, "hydrogen_bonds_accepted": 2}, {"atoms": "Si2–C1", "group": "CH₃", "length_ang": 1.838, "bond_order": 0.85, "charge": -0.92, "angle_from_the_leaving_atom": 112}, {"atoms": "Si2–C3", "group": "CH₃", "length_ang": 1.837, "bond_order": 0.85, "charge": -0.92, "angle_from_the_leaving_atom": 112}, {"atoms": "Si2–O4", "group": "O(Si)", "length_ang": 1.703, "bond_order": 0.68, "charge": -1.03, "hydrogen_bonds_accepted": 0, "angle_from_the_leaving_atom": 87}]}, {"point": "saddle 1", "what": "Between the two ends of its descents, Si2–F7 forms and H24 moves from F7 to O10.", "unstable_mode_per_cm": "181i", "that_mode_mostly_changes": ["Si2–F7", "O10–H24", "F7–H24"], "free_energy_at_25_C_kJ_per_mol": {"ωB97M-V": 36.2, "PBE0-D3(BJ)": 38.2, "r²SCAN-D4": 32.6, "LC-ωPBE-D3(BJ)": 38.9, "CCSD(T)": 43.2, "ωB97M-V in C-PCM": 41.1}, "energy_without_thermal_terms_by_ωB97M-V_kJ_per_mol": -12.0, "centre": "Si2", "centre's_charge": 1.68, "centre's_neighbours": [{"atoms": "Si2–O6", "group": "O(Si), which leaves", "length_ang": 1.77, "bond_order": 0.58, "charge": -1.06, "hydrogen_bonds_accepted": 0}, {"atoms": "Si2–C1", "group": "CH₃", "length_ang": 1.851, "bond_order": 0.84, "charge": -0.9, "angle_from_the_leaving_atom": 103}, {"atoms": "Si2–C3", "group": "CH₃", "length_ang": 1.852, "bond_order": 0.83, "charge": -0.91, "angle_from_the_leaving_atom": 104}, {"atoms": "Si2–O4", "group": "O(Si)", "length_ang": 1.729, "bond_order": 0.66, "charge": -1.0, "hydrogen_bonds_accepted": 1, "angle_from_the_leaving_atom": 84}, {"atoms": "Si2–F7", "group": "F", "length_ang": 2.323, "bond_order": 0.16, "charge": -0.59, "hydrogen_bonds_accepted": 1, "angle_from_the_leaving_atom": 165}], "other_changing_bonds": [{"atoms": "F7–H24", "length_ang": 1.133, "bond_order": 0.41}, {"atoms": "O10–H24", "length_ang": 1.215, "bond_order": 0.41}], "other_imaginary_modes_counted_as_real_per_cm": ["124i"]}, {"point": "intermediate 1", "what": "an adduct", "molecules": "Si₂C₂H₈O₂F⁻ + H₃O⁺ + 2 H₂O", "free_energy_at_25_C_kJ_per_mol": {"ωB97M-V": 26.1, "PBE0-D3(BJ)": 27.6, "r²SCAN-D4": 21.2, "LC-ωPBE-D3(BJ)": 29.1, "CCSD(T)": 31.3, "ωB97M-V in C-PCM": 37.3}, "energy_without_thermal_terms_by_ωB97M-V_kJ_per_mol": -30.8, "centre": "Si2", "centre's_charge": 1.69, "centre's_neighbours": [{"atoms": "Si2–O6", "group": "O(Si), which leaves", "length_ang": 1.764, "bond_order": 0.61, "charge": -0.98, "hydrogen_bonds_accepted": 1}, {"atoms": "Si2–C1", "group": "CH₃", "length_ang": 1.869, "bond_order": 0.81, "charge": -0.9, "angle_from_the_leaving_atom": 121}, {"atoms": "Si2–C3", "group": "CH₃", "length_ang": 1.868, "bond_order": 0.8, "charge": -0.91, "angle_from_the_leaving_atom": 117}, {"atoms": "Si2–O4", "group": "O(Si)", "length_ang": 1.948, "bond_order": 0.41, "charge": -1.1, "hydrogen_bonds_accepted": 0, "angle_from_the_leaving_atom": 79}, {"atoms": "Si2–F7", "group": "F", "length_ang": 1.766, "bond_order": 0.45, "charge": -0.63, "hydrogen_bonds_accepted": 1, "angle_from_the_leaving_atom": 88}], "imaginary_modes_counted_as_real_per_cm": ["114i"]}, {"point": "saddle 2", "what": "Between the two ends of its descents, Si2–O6 breaks.", "unstable_mode_per_cm": "145i", "that_mode_mostly_changes": ["Si2–O6"], "free_energy_at_25_C_kJ_per_mol": {"ωB97M-V": 32.9, "PBE0-D3(BJ)": 35.3, "r²SCAN-D4": 28.2, "LC-ωPBE-D3(BJ)": 37.8, "CCSD(T)": 37.8, "ωB97M-V in C-PCM": 48.7}, "energy_without_thermal_terms_by_ωB97M-V_kJ_per_mol": -25.0, "centre": "Si2", "centre's_charge": 1.71, "centre's_neighbours": [{"atoms": "Si2–O6", "group": "O(Si), which leaves", "length_ang": 2.216, "bond_order": 0.26, "charge": -1.14, "hydrogen_bonds_accepted": 0}, {"atoms": "Si2–C1", "group": "CH₃", "length_ang": 1.86, "bond_order": 0.82, "charge": -0.91, "angle_from_the_leaving_atom": 88}, {"atoms": "Si2–C3", "group": "CH₃", "length_ang": 1.86, "bond_order": 0.82, "charge": -0.91, "angle_from_the_leaving_atom": 89}, {"atoms": "Si2–O4", "group": "O(Si)", "length_ang": 1.719, "bond_order": 0.65, "charge": -0.98, "hydrogen_bonds_accepted": 1, "angle_from_the_leaving_atom": 75}, {"atoms": "Si2–F7", "group": "F", "length_ang": 1.717, "bond_order": 0.5, "charge": -0.61, "hydrogen_bonds_accepted": 1, "angle_from_the_leaving_atom": 167}], "other_imaginary_modes_counted_as_real_per_cm": ["135i"]}, {"point": "the products' complex", "molecules": "Si₂C₂H₉O₂F + 3 H₂O", "free_energy_at_25_C_kJ_per_mol": {"ωB97M-V": -91.8, "PBE0-D3(BJ)": -88.9, "r²SCAN-D4": -94.5, "LC-ωPBE-D3(BJ)": -87.4, "CCSD(T)": -93.9, "ωB97M-V in C-PCM": -93.2}, "energy_without_thermal_terms_by_ωB97M-V_kJ_per_mol": -145.6, "centre": "Si2", "centre's_charge": 1.78, "centre's_neighbours": [{"atoms": "Si2–O6", "group": "OH(Si), which leaves", "length_ang": 3.749, "bond_order": 0, "charge": -0.91, "hydrogen_bonds_accepted": 1}, {"atoms": "Si2–C1", "group": "CH₃", "length_ang": 1.842, "bond_order": 0.84, "charge": -0.93}, {"atoms": "Si2–C3", "group": "CH₃", "length_ang": 1.844, "bond_order": 0.82, "charge": -0.94}, {"atoms": "Si2–O4", "group": "O(Si)", "length_ang": 1.637, "bond_order": 0.75, "charge": -1.01, "hydrogen_bonds_accepted": 0}, {"atoms": "Si2–F7", "group": "F", "length_ang": 1.646, "bond_order": 0.59, "charge": -0.58, "hydrogen_bonds_accepted": 1}]}], "barrier": {"at_25_C_kJ_per_mol": {"ωB97M-V": 36.2, "PBE0-D3(BJ)": 38.2, "r²SCAN-D4": 32.6, "LC-ωPBE-D3(BJ)": 38.9, "CCSD(T)": 43.2, "ωB97M-V in C-PCM": 48.7}, "range_over_the_methods_kJ_per_mol": 16.1, "that_range_as_percent_of_ωB97M-V's_barrier": 44, "by_ωB97M-V_it_runs": "from the separate reactants to saddle 1", "its_parts_by_ωB97M-V_kJ_per_mol": {"energy_in_a_vacuum": -8.3, "the_continuum": -3.6, "zero_point_energy": 0.7, "thermal_enthalpy": 1.7, "minus_T_times_entropy": 45.7}, "the_same_rise_by_the_structures'_B3LYP-D4_kJ_per_mol": 36.8}, "rates": [{"celsius": 25, "barrier_by_ωB97M-V_kJ_per_mol": 36.2, "log10_of_the_rate_per_second_with_1_mol_per_L_of_etchant": {"ωB97M-V": 6.4, "PBE0-D3(BJ)": 6.1, "r²SCAN-D4": 7.1, "LC-ωPBE-D3(BJ)": 6.0, "CCSD(T)": 5.2, "ωB97M-V in C-PCM": 4.3}, "log10_of_the_dilute_rate_constant_from_the_separate_reactants_by_ωB97M-V_L_per_mol_s": 6.4}, {"celsius": 80, "barrier_by_ωB97M-V_kJ_per_mol": 45.5, "log10_of_the_rate_per_second_with_1_mol_per_L_of_etchant": {"ωB97M-V": 6.1, "PBE0-D3(BJ)": 5.8, "r²SCAN-D4": 6.7, "LC-ωPBE-D3(BJ)": 5.7, "CCSD(T)": 5.1, "ωB97M-V in C-PCM": 4.2}}], "net_reaction": {"about": "That bond's reaction with the neutral reagent, between separate molecules in the continuum with no explicit water, each at 1 mol/L but for water, which is pure. Against eight measured equilibria, ωB97M-V's net reactions are 28 kJ/mol (109%) too favourable for the four in which HF replaces a borate's OH, and 6 (47%) off on average for the rest. Against the NBS tables (Wagman et al., J. Phys. Chem. Ref. Data 11, Suppl. 2, 1982), ωB97M-V in SMD hydrates a lone HF 14 kJ/mol (43%) too weakly, and a water 4 kJ/mol (16%) too strongly, which by itself makes the side with HF too high.", "smiles": "C[Si]1(C)O[SiH2]O1 + F >> C[Si](C)(F)O[SiH2]O", "free_energy_at_25_C_kJ_per_mol": {"ωB97M-V": -118.5, "PBE0-D3(BJ)": -115.9, "r²SCAN-D4": -124.0, "LC-ωPBE-D3(BJ)": -116.0, "CCSD(T)": -119.0, "ωB97M-V in C-PCM": -120.4}, "energy_without_thermal_terms_by_ωB97M-V_kJ_per_mol": -152.6}, "other_saddles_or_held_points": {"about": "These are the structures' own B3LYP-D4 energies, with no thermal terms, above the reactants' complex. None is on the paths above.", "list": [{"between": ["intermediate 1", "an adduct"], "is_a_saddle": true, "energy_kJ_per_mol": 3.2, "changing_bonds_ang": ["O–H 1.19", "O–H 1.22"]}, {"between": ["intermediate 1", "an adduct"], "is_a_saddle": true, "energy_kJ_per_mol": 4.8, "changing_bonds_ang": ["O–H 1.19", "O–H 1.22"]}, {"between": ["the products' complex", "an adduct"], "is_a_saddle": true, "energy_kJ_per_mol": 8.5, "changing_bonds_ang": ["Si–O 2.02"]}, {"between": ["the products' complex", "an adduct"], "is_a_saddle": true, "energy_kJ_per_mol": 14.4, "changing_bonds_ang": ["Si–O 2.23", "O–H 1.06", "O–H 1.43"]}, {"between": ["the reactants' complex", "an adduct"], "is_a_saddle": true, "energy_kJ_per_mol": 32.4, "changing_bonds_ang": ["Si–F 2.12", "F–H 1.16", "O–H 1.57", "O–H 1.19", "O–H 1.02"]}, {"between": ["the reactants' complex", "an adduct"], "is_a_saddle": true, "energy_kJ_per_mol": 38.6, "changing_bonds_ang": ["Si–F 2.11", "F–H 1.17", "O–H 1.18"]}]}, "starts_in_the_search": 8966, "doubts": ["Some of these results are doubtful; see the notes after them."], "series": ["Si(CH₃)₂ in a ring of O and SiH₂, in which what changes is the ring's size", "Si(CH₃)₂–O in the ring Si(CH₃)₂O(SiH₂O) with each etchant"], "structures_ang": {"the separate cluster": ["C 1.125 1.168 1.048", "Si 0.122 0.085 -0.052", "C 0.651 0.072 -1.816", "O -1.561 0.318 0.138", "Si -1.759 -1.229 0.760", "O -0.108 -1.485 0.586", "H 0.759 1.131 2.085", "H 1.082 2.212 0.694", "H 2.181 0.851 1.033", "H 0.601 1.091 -2.234", "H 1.694 -0.275 -1.897", "H 0.010 -0.589 -2.418", "H -2.584 -2.106 -0.092", "H -2.213 -1.246 2.164"], "the reactants' complex": ["C -0.468 1.399 -2.266", "Si -0.635 1.517 -0.439", "C 0.691 2.447 0.427", "O -2.203 1.937 0.075", "Si -2.476 0.434 0.763", "O -0.923 -0.030 0.273", "F 2.773 0.264 2.565", "O 0.988 -1.242 1.892", "O -0.396 -2.269 -1.355", "O 1.748 -3.148 0.106", "H -0.457 2.406 -2.716", "H 0.482 0.902 -2.524", "H -1.298 0.823 -2.704", "H 0.714 3.491 0.073", "H 0.531 2.446 1.516", "H 1.672 1.994 0.212", "H -2.628 0.468 2.228", "H -3.540 -0.341 0.100", "H 2.032 -0.354 2.267", "H 0.301 -0.789 1.352", "H 1.321 -1.974 1.309", "H -0.616 -1.482 -0.811", "H -0.194 -1.915 -2.235", "H 1.583 -4.059 0.393", "H 0.999 -2.927 -0.502"], "saddle 1": ["C 1.251 0.179 2.754", "Si 0.291 0.669 1.250", "C -1.412 -0.007 0.983", "O 1.161 1.181 -0.154", "Si 0.881 2.812 0.146", "O 0.023 2.401 1.497", "F 1.009 -1.402 0.482", "O 0.758 0.269 -2.703", "O -2.442 -2.446 -1.452", "O 0.206 -2.078 -1.618", "H 2.305 0.484 2.645", "H 0.839 0.709 3.628", "H 1.219 -0.902 2.944", "H -2.112 0.509 1.661", "H -1.473 -1.088 1.166", "H -1.739 0.193 -0.051", "H 2.121 3.570 0.410", "H 0.089 3.457 -0.922", "H 1.592 0.301 -3.197", "H 0.970 0.628 -1.806", "H 0.373 -1.261 -2.173", "H -2.856 -1.652 -1.078", "H -2.877 -2.571 -2.311", "H 0.607 -1.748 -0.519", "H -0.784 -2.205 -1.581"], "intermediate 1": ["C -1.497 0.389 2.751", "Si -0.394 0.310 1.244", "C 0.729 1.727 0.776", "O 1.010 -0.609 2.235", "Si 0.967 -1.888 1.246", "O -0.248 -1.185 0.318", "F -1.689 0.790 0.144", "O 2.209 -0.180 -2.635", "O -1.791 0.872 -2.507", "O -0.179 -1.095 -2.214", "H -2.319 1.111 2.631", "H -0.914 0.652 3.648", "H -1.943 -0.604 2.932", "H 0.175 2.601 0.400", "H 1.419 1.395 -0.019", "H 1.348 2.037 1.633", "H 0.520 -3.168 1.849", "H 2.180 -2.138 0.429", "H 0.762 -0.754 -2.407", "H 2.892 -0.853 -2.481", "H 2.387 0.510 -1.974", "H -0.832 -0.342 -2.458", "H -2.677 0.642 -2.830", "H -0.240 -1.175 -1.181", "H -1.877 0.956 -1.528"], "saddle 2": ["C 0.433 0.227 3.073", "Si -0.128 0.053 1.308", "C -1.865 -0.473 0.900", "O 0.763 0.871 0.085", "Si 0.198 2.461 0.225", "O -0.838 2.150 1.402", "F 0.651 -1.439 0.969", "O -1.197 -0.203 -3.199", "O 1.577 -2.625 -1.285", "O 1.170 -0.253 -2.166", "H 0.689 -0.750 3.511", "H 1.328 0.869 3.123", "H -0.348 0.700 3.686", "H -1.994 -1.560 1.024", "H -2.094 -0.221 -0.149", "H -2.596 0.049 1.534", "H -0.361 2.882 -1.088", "H 1.338 3.360 0.549", "H 1.383 -1.227 -1.925", "H -1.842 -0.246 -2.473", "H -1.382 0.638 -3.648", "H 1.053 0.223 -1.259", "H 2.510 -2.882 -1.215", "H 0.249 -0.236 -2.606", "H 1.305 -2.368 -0.377"], "the products' complex": ["C 0.354 -3.044 -1.792", "Si 0.196 -1.536 -0.746", "C 1.442 -0.209 -1.043", "O -1.332 -0.955 -0.834", "Si -2.455 0.175 -0.442", "O -1.910 1.191 0.730", "F 0.385 -2.014 0.818", "O 1.599 2.121 2.112", "O -0.109 3.060 0.196", "O -0.225 0.152 2.735", "H -0.405 -3.795 -1.519", "H 1.353 -3.495 -1.674", "H 0.217 -2.785 -2.855", "H 1.316 0.615 -0.324", "H 1.326 0.199 -2.061", "H 2.465 -0.606 -0.945", "H -3.633 -0.519 0.113", "H -2.783 0.931 -1.671", "H 0.278 2.940 -0.685", "H 2.403 1.718 1.751", "H 0.596 2.772 0.831", "H -1.261 1.916 0.480", "H 1.027 1.359 2.381", "H -0.910 0.492 2.118", "H 0.064 -0.681 2.326"]}, "notes_on_the_results": {"doubts": ["For saddle 1: a further imaginary mode of 124i cm⁻¹ remained, though it was pushed along that mode and relaxed again.", "For intermediate 1: a further imaginary mode of 114i cm⁻¹ remained, though it was pushed along that mode and relaxed again.", "For saddle 2: a further imaginary mode of 135i cm⁻¹ remained, though it was pushed along that mode and relaxed again."]}, "run_times": ["search by a learned potential (OrbMol-v2) plus a model of solvation (25 atoms): 745 s on 32 vCPUs (AMD EPYC).", "convergence of saddles, with the descents to their ends, by B3LYP-D4 in C-PCM water, in PySCF, 10 runs (25 atoms): 208 to 776 s each on 8 vCPUs (AMD EPYC, Intel Xeon).", "relaxation of the lowest candidates by B3LYP-D4 in C-PCM water, in PySCF, 6 runs (25 atoms): 155 to 532 s each on 8 vCPUs (AMD EPYC).", "vibrations by B3LYP-D4 in C-PCM water, in PySCF, 6 runs (16 to 25 atoms): 185 to 767 s each on 16 vCPUs (AMD EPYC, Intel Xeon).", "def2-TZVPD single points in PySCF, in four functionals in SMD water, and in ωB97M-V also in C-PCM and a vacuum, 15 runs (2 to 25 atoms): 11 to 916 s each on 4 vCPUs (AMD EPYC).", "search by a learned potential (OrbMol-v2) plus a model of solvation, 3 runs (11 to 16 atoms): 17 to 238 s each on 16 vCPUs (AMD EPYC, Intel Xeon).", "relaxation of the lowest candidates by B3LYP-D4 in C-PCM water, in PySCF, 4 runs (2 to 16 atoms): 12 to 256 s each on 4 vCPUs (AMD EPYC).", "vibrations by B3LYP-D4 in C-PCM water, in PySCF, 3 runs (2 to 14 atoms): 7 to 333 s each on 4 vCPUs (AMD EPYC).", "search by a learned potential (OrbMol-v2) plus a model of solvation (2 atoms): 11 s on 4 vCPUs (AMD EPYC)."]}